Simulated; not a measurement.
{"formula": "BaAgP3O9", "space_group": "P2_12_12_1", "property": "point defect", "of": {"defect": "F on O's site", "site": ["O", "4a", 0.1154, 0.7979, 0.886]}, "method": {"name": "HSE06 supercell at one k-point, with the atoms held where r²SCAN left them after a search in PBEsol, and corrected for its size", "program": "VASP 6.6.1, with our DFT code for the band gap and the permittivities, and pydefect 0.10.1 for the correction", "known_error": "Twenty donors' levels were 0.13 eV from measured ones on average, but the eight deeper than 0.1 eV were 0.3 off and the worst 1.2."}, "notes": ["Only the nearest neighbours are listed, so longer bonds may be left out.", "The remaining notes are on the crystal's structure and ground state.", "r²SCAN puts Cu's and Ag's filled d levels too high, so such a compound's gap is typically 0.8 to 1.5 eV too narrow, and can close."], "caution": "Some of these results are doubtful; see the notes after them.", "values": {"host_band_gap_eV": 5.13, "stable_charges": [1, -1], "transition_levels": [{"charges": "+1/-1", "above_valence_band_eV": 2.76, "below_conduction_band_eV": 2.37}]}, "structure": {"cell": {"a": 5.91, "b": 11.113, "c": 12.358}, "sites": [["Ag", "4a", 0.1029, 0.0166, 0.3665], ["Ba", "4a", 0.0958, 0.3904, 0.4187], ["P", "4a", 0.0896, 0.2956, 0.6854], ["P", "4a", 0.1055, 0.6537, 0.6432], ["P", "4a", 0.1113, 0.9138, 0.6317], ["O", "4a", -0.0075, 0.0627, 0.9308], ["O", "4a", 0.0139, 1.001, 0.5526], ["O", "4a", 0.0837, 0.1797, 0.763], ["O", "4a", 0.0766, 0.4021, 0.7732], ["O", "4a", 0.1062, 0.7815, 0.5806], ["O", "4a", 0.1154, 0.7979, 0.886], ["O", "4a", 0.1633, 0.0587, 0.1796], ["O", "4a", 0.1733, 0.3673, 0.1978], ["O", "4a", 0.1886, 0.6994, 0.1287]], "relaxed_in": "r²SCAN", "starting_structure": "a measured one from the Crystallography Open Database"}, "ground_state": {"method": "r²SCAN", "program": "our DFT code", "energy_above_hull_meV_per_atom": 0, "magnetic_order": "none"}, "notes_on_the_results": {"notes": ["Charges from +1 to −1 were calculated, in a supercell of 112 atoms whose images lie 11.8 Å apart. There, at one mean-value k-point, away from Γ, VASP relaxed 13 defect structures with PBEsol, and then, with r²SCAN, the best at each charge that the defect held. A relaxation stops, often at its first step in the second functional, once it is predicted to gain under 4 meV more in the first or 8 meV in the second, and that gain is counted. One that runs out of steps may have up to 50 meV left. The size correction (after Kumagai and Oba) uses a static permittivity of 6.3 to 7.2 by axis. Of three sites it is on the one that is lowest at a charge of +1, by 0.04 and 0.12 eV in PBEsol. Its other charges were started only there, and on another site its levels may differ. Of the nine sites that O has, only three were calculated.", "VASP then ran HSE06 on three of the defect's structures and on the perfect cell, with the atoms held. Those are the states that were stable in r²SCAN or might become so, and the hybrid hasn't tested any other charge. The valence-band top is the perfect cell's highest level, moved by r²SCAN's step from its k-point to the true top, and the gap of 5.1 eV is HSE06's by our DFT code.", "As the Fermi level rises through the gap, the defect's charge goes from +1 to −1. (+1/−1) lies 2.76 eV above the valence-band top and 2.37 eV below the conduction-band bottom. It takes more than one electron at once (negative U), and there the charge 0 lies 1.02 eV higher.", "Counting from the valence-band top, the study from r²SCAN's energies, in the same gap, has (+1/−1) at 2.65 eV.", "At a charge of +1, it has 1 P at 1.58 Å, where O had 1 P at 1.50 Å. At a charge of −1, it has 1 Ag at 2.33 Å and 2 Ba at 2.49 to 2.52 Å, where O had 1 P at 1.50 Å (of which 1 P is now 3.54 Å away), and lies 0.8 Å off the site, and one P atom has moved 1.3 Å away from the defect's site.", "HSE06 often makes so wide a gap too narrow, by a few tenths of an eV or, in the widest, by over 2 eV, so levels may lie further from one edge or both than is given, and one just inside the true gap may be missed."]}, "run_times": {"this_property": ["Our DFT code, r²SCAN single point (56 atoms, 12 k-points): 60 s on 4 vCPUs (AMD EPYC).", "Our DFT code, HSE06 single point with band energies (56 atoms, 8 k-points, bands at 1 k-point): 4.8 min on 32 vCPUs (AMD EPYC).", "Our DFT code, r²SCAN single point with band energies (56 atoms, 45 k-points, bands at 4 k-points): 41 s on 16 vCPUs (AMD EPYC).", "Our DFT code, r²SCAN DFPT Γ-point phonons, permittivity and Born charges with their ground state (56 atoms, 12 k-points, further k-points of its own for the field's response): 6.8 min on 16 vCPUs (AMD EPYC).", "pydefect, finite-size charge corrections, 14 runs: 2 to 3 s each on 4 vCPUs, summing to 35 s.", "Its runs, timed or not, include those on the perfect crystal, and the semilocal search for the defect's structures."]}}